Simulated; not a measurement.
{"formula": "Ni2Sn3", "space_group": "P6_3/mmc", "property": "orbital make-up of the electronic states", "method": {"name": "r²SCAN, with Löwdin's projections of the states", "program": "our DFT code", "known_error": "In our tests on 61 crystals, our DFT code and VASP agreed within 0.05 eV on a centre and 1 point on a share nine times in ten, but another choice of orbitals often changes a share by 10 to 60% of itself, and typically moves a centre by 0.1 eV, or by 0.3 for an early metal's d and 0.7 for a metal's p."}, "notes": ["Our DFT code projects the states on free atoms' orbitals, made orthogonal by Löwdin's method, and our own script averages over energy, so counts and shares are approximate.", "A shell's centre is the mean energy of the middle 80% of its filled states, over all its element's atoms, and its marks are the means around their 10% and 90% points. Its count includes its share of the bonds, so a formally empty shell has one too.", "Energies are from the Fermi level, and states are counted down to −12 eV, or −17 for Sn 5s and Sn 5p. A shell may have gaps between its marks, so its centre is a mean and needn't be a level. Weight in a distant band can pull a mark far out, and the centre too.", "Densities of states are of both spins, and are converged to about 5%, except beside narrow peaks and in dips. Those at the Fermi level are averaged over about 0.1 eV, so beside a steep edge they take in its tail.", "The rest of the states lies in shells that aren't named, such as most elements' outer s, or in no orbital, as between the atoms. Most metals' empty p shells aren't projected on, so their neighbours' counts and shares take in part of that weight.", "These states are calculated without spin–orbit coupling, which would split Sn 5p.", "The remaining notes are on the crystal's structure and ground state.", "r²SCAN puts grey tin, the reference for Sn, about 0.1 eV per atom too far below white tin, the metal (against the real difference in Mehl et al., arXiv:2010.07168). So a metal's formation energy can be about 0.1 eV too high for each Sn atom, as our fit to measured intermetallics also finds, with a wide scatter. That changes its energy above the hull only where elemental Sn is a competing phase."], "values": {"filled_shells": {"Ni 3d": {"electrons_per_atom": 8.9, "centre_eV": -2.09, "lower_mark_eV": -3.3, "upper_mark_eV": -1.1}, "Sn 5s": {"electrons_per_atom": 1.5, "centre_eV": -7.62, "lower_mark_eV": -10.5, "upper_mark_eV": -2.8}, "Sn 5p": {"electrons_per_atom": 2.7, "centre_eV": -3.75, "lower_mark_eV": -8.3, "upper_mark_eV": -0.9}}, "states_at_the_fermi_level_per_eV_per_atom": 0.31, "mean_states_per_eV_per_atom_in_ranges_from_the_fermi_level": {"−1.5 to 0 eV": 0.77, "−0.3 to 0 eV": 0.34, "0 to 0.3 eV": 0.3, "0 to 1.5 eV": 0.37}, "shares_at_the_fermi_level_percent": {"Sn 5p": 43, "Ni 3d": 43, "Sn 5s": 8, "the rest": 6}, "states_at_the_fermi_level_per_eV_per_atom_of_its_element": {"Ni 3d": 0.33, "Sn 5s": 0.043, "Sn 5p": 0.22}}, "structure": {"cell": {"a": 4.169, "c": 12.401}, "sites": [["Ni", "4f", "1/3", "2/3", 0.1485], ["Sn", "2b", 0, 0, 0.25], ["Sn", "4f", "1/3", "2/3", 0.5722]], "relaxed_in": "r²SCAN", "starting_structure": "a calculated one from the Alexandria database"}, "ground_state": {"method": "r²SCAN", "program": "our DFT code", "energy_above_hull_meV_per_atom": 8, "magnetic_order": "none"}, "notes_on_the_results": {"notes": ["Within 1.5 eV of the Fermi level the density of states, per eV and atom and averaged over about 0.1 eV, is highest (1.71) at −1.40 eV. Within 1.5 eV of the Fermi level it is lowest (0.30) at +0.25 eV."]}, "run_times": {"this_property": ["Our DFT code, r²SCAN single point with density of states (10 atoms, 300 k-points, 1,944-point k-mesh for the density of states): 16 s on 16 vCPUs (AMD EPYC)."]}}